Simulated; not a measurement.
{"formula": "CuMgMn3O8", "space_group": "C2/m", "property": "magnetic ground state among collinear orders", "method": {"name": "r²SCAN+U (U = 3 eV on Cu and 1.7 eV on Mn)", "program": "dft", "known_error": "On oxides and halides with a U in our tests, it told rightly whether a magnet has a net moment or is an antiferromagnet in 158 of 184, missed measured ordered moments by 0.3 μB on average, and gave an order to 10 of 11 that really have none. Its competing phases and elements may have used any of our builds. Put on one zero, their energies agreed within 0.13 meV per atom in nine of ten, but about one magnetic run in fifty ended in another state."}, "notes": ["The moments are spins alone, and a site's is that within a sphere whose radius is about 0.4 of its atom's shortest bond.", "A label such as Mn1 counts that element's sites, in the structure's order.", "In our tests on ten oxides and oxychlorides of divalent Cu, the gap in r²SCAN with a U missed measured ones by 0.4 eV on average, and was from 1.0 too narrow to 0.4 too wide.", "Where Cu is beyond divalent, the gap and the moments can be false: r²SCAN with a U gave both to LaCuO₃, whose films are paramagnetic metals (Wang et al., arXiv:2504.07369, 2025).", "With a U, an order of the d orbitals can distort a crystal far more than it really does."], "caution": "Some of these results are doubtful; see the notes after them.", "structure": {"cell": {"a": 10.08, "b": 5.77, "c": 5.641, "beta": 119.53}, "sites": [["Cu", "2a", 0, 0, 0], ["Mg", "2d", 0, 0.5, 0.5], ["Mn", "2c", 0, 0, 0.5], ["Mn", "4f", 0.25, 0.25, 0.5], ["O", "4i", 0.2196, 0, 0.6972], ["O", "4i", 0.2718, 0, 0.3076], ["O", "8j", 0.0315, 0.2282, 0.2897]], "relaxed_in": "r²SCAN+U (U = 3 eV on Cu and 1.7 eV on Mn)", "starting_structure": "a calculated one from the Materials Project"}, "values": {"magnetic_order": "ferrimagnetic", "kind_of_order_is_decided_in_this_method": true, "net_moment_μB_per_formula_unit": 8.0, "magnetisation_T": 0.65, "site_moments_μB": {"Cu": -0.72, "Mn1": 2.69, "Mn2": 2.67, "O1": -0.07, "O3": -0.09}, "list_of_orders": [{"order": "the ground state's order (spins opposed in all of the Cu–Mn1 pairs at 2.83 Å and none of the Mn1–Mn2 pairs at 2.91 Å)", "energy_meV_per_magnetic_atom": -14.4}, {"order": "spins opposed in half of the Cu–Mn1 pairs at 2.83 Å and half of the Mn1–Mn2 pairs at 2.91 Å", "energy_meV_per_magnetic_atom": -9.0}, {"order": "spins opposed in half of the Cu–Mn1 pairs at 2.83 Å and none of the Mn1–Mn2 pairs at 2.91 Å", "energy_meV_per_magnetic_atom": -8.5}, {"order": "parallel spins", "energy_meV_per_magnetic_atom": 0}]}, "ground_state": {"method": "r²SCAN+U", "program": "dft", "energy_above_hull_meV_per_atom": 48}, "notes_on_the_results": {"notes": ["By their coarse meshes of k-points, the list's energies can be several meV off.", "The crystal's relaxation began in space group R-3m with 13 atoms in the primitive cell, and didn't keep that symmetry.", "Spins are opposed in all of the Cu–Mn1 pairs at 2.82 Å and in none of the Mn2–Mn2 pairs at 2.88 Å.", "This is the lowest state found from 17 collinear starts. The list's distances and energies, per Cu or Mn atom, are from rougher runs with fewer k-points, on the structure relaxed from parallel spins. With the two compared states relaxed and with the full k-points, this state lies 14.8 meV per Cu or Mn atom below parallel spins. The list leaves out further states, from −1.4 up.", "The electrons with a U may settle in several states, and this is the lowest that a search found in this cell. The orbitals with a U have less symmetry than the starting structure, and the atoms were free to follow. A run that starts from free atoms' orbitals, with high parallel spins, ends instead in a metal. That lies 24 meV per atom above the lowest state that a search of the orbitals finds, with both on a starting guess that a learned potential had relaxed and DFT hadn't."]}}